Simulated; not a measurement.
{"formula": "Gd2Si0.625Ge0.375O5", "space_group": "P2_1/c", "property": "random alloy", "of": {"alloy": "Gd2Si1-xGexO5", "x": 0.375}, "method": {"name": "r²SCAN on a special quasirandom cell of 128 atoms, at 0 K and without the entropy of mixing; the gap is HSE06's without spin–orbit coupling, from that cell's highest filled level to its lowest empty one", "program": "The DFT code, and icet 4.0 for the arrangement", "known_error": "In our tests on 19 crystals other than halides to which it gave over 6 eV, HSE06 missed the measured gap, mostly an edge of absorption, by 0.65 eV on average, and was usually too narrow."}, "notes": ["The gap is that of one small arrangement, whose outermost levels may lie on a few atoms, so it can differ in a larger cell.", "In our tests two codes' mixing energies differed by up to 1.3 meV per atom, which here would be 0.04 eV in the interaction parameter.", "r²SCAN can choose the wrong magnetic order for an end member, or give one to a crystal that really has none.", "The distances are means over each shared site's 4 nearest atoms."], "values": {"band_gap_eV": 6.12, "mixing_energy_meV_per_atom": 4.4, "interaction_parameter_eV_per_shared_site": 0.15, "formation_energy_eV_per_atom": -3.387, "net_spin_moment_μB_per_atom": 0.0, "mean_sizes_of_spin_moments_in_atomic_spheres_μB": {"Gd": 6.86}, "density_g_per_cm3": 6.89, "volume_Å3_per_atom": 13.23, "volume_above_vegards_law_percent": 0.1, "mean_nearest_neighbour_distances_Å": {"Si–O": 1.63, "Ge–O": 1.75}}, "structure": {"cell": {"a": 9.216, "b": 7.028, "c": 6.809, "beta": 106.3}, "sites": [["Gd", "4e", 0.0259, 0.126, 0.2326], ["Gd", "4e", 0.3763, 0.139, 0.064], [{"Si": 0.625, "Ge": 0.375}, "4e", 0.2996, 0.5889, 0.0298], ["O", "4e", 0.1134, 0.6349, 0.9924], ["O", "4e", 0.1138, 0.1184, 0.9411], ["O", "4e", 0.2906, 0.0747, 0.3421], ["O", "4e", 0.3778, 0.0497, 0.7307], ["O", "4e", 0.3957, 0.7172, 0.5198]], "relaxed_in": "r²SCAN", "starting_structure": "one between the relaxed Gd2SiO5 and Gd2GeO5, both begun in the structure of Gd2SiO5, which is a calculated one from the Materials Project"}, "ground_state": {"method": "r²SCAN", "program": "dft", "energy_above_hull_meV_per_atom": 4}, "notes_on_the_results": {"notes": ["Gd2GeO5 keeps this space group, but differs much from Gd2SiO5 in its atoms' places or its cell's shape, and the mixing energy and Vegard's law are taken from that form.", "The cell's spins were started in the antiferromagnetic order that was found for Gd2SiO5. No other start was tried, so a lower state may exist, and a real alloy's spins may be disordered. The mixing energy is taken from each end member's own lowest state, which for Gd2GeO5 is antiferromagnetic.", "The structure is the supercell's average, in Gd2SiO5's symmetry, and the atoms lie up to 0.24 Å from its sites. A learned potential took the relaxation's first steps, and DFT finished it.", "The formation energy is relative to ferromagnetic hcp Gd, diamond Si, diamond Ge and O₂ molecules."]}, "run_times": {"this_property": ["The learned potential PET-OMat, first guess at the structure, which DFT may not use, 2 runs (32 atoms): 11 to 14 s each on 4 vCPUs (AMD EPYC).", "r²SCAN single point, 56 runs (spin-polarised): from 9 s (32 atoms, 24 k-points) to 81 s (32 atoms, 96 k-points) on 16 vCPUs, summing to 17 min.", "r²SCAN relaxation (32 atoms, 24 k-points, spin-polarised, 7 steps): 25 s on 16 vCPUs (AMD EPYC).", "r²SCAN single point with band energies, 2 runs (32 atoms, 96 k-points, spin-polarised): 60 s (bands at 26 k-points) and 1.7 min (bands at 85 k-points) on 16 vCPUs (AMD EPYC).", "r²SCAN single point, 58 runs (spin-polarised): from 11 s (32 atoms, 24 k-points, light settings) to 13 min (128 atoms, 3×3×3 k-mesh) on 16 vCPUs (Intel Xeon), summing to 39 min.", "r²SCAN relaxation, 4 runs (spin-polarised): from 17 s (32 atoms, 24 k-points, 2 steps) to 6.7 min (128 atoms, 8 k-points, 6 steps) on 16 vCPUs (Intel Xeon), summing to 8.0 min.", "r²SCAN single point with band energies, 6 runs (spin-polarised): from 92 s (32 atoms, 90 k-points, bands at 5 k-points) to 22 min (128 atoms, 3×3×3 k-mesh, bands at 33 k-points) on 16 vCPUs (Intel Xeon), summing to 80 min.", "The learned potential PET-OMat, relaxations of the shaken end members, with the choice of their supercell (128 atoms): 54 s on 4 vCPUs (Intel Xeon).", "icet and the learned potential PET-OMat, search for a special quasirandom structure, and its relaxation to start DFT from (128 atoms): 61 s on 4 vCPUs (Intel Xeon).", "HSE06 single point with band energies (128 atoms, 4 k-points, bands at 1 k-point, spin-polarised): 8.3 min on 32 vCPUs (Intel Xeon).", "Together these used 44 vCPU-hours.", "Its runs, timed or not, include those on its pure end members."]}}